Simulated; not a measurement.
{"material": "InAs₀.₁₂₅P₀.₈₇₅/MgS₀.₆₂₅Te₀.₃₇₅ on InP(110)", "family": "junctions between semiconductors of different families", "design": {"substrate": "InP", "face": "110", "first": "InAs0.125P0.875", "second": "MgS0.625Te0.375"}, "junction": "InAs₀.₁₂₅P₀.₈₇₅/MgS₀.₆₂₅Te₀.₃₇₅ on InP(110)", "substrate": "InP", "face": "110", "method": "VASP. Each layer is strained to the substrate's lattice and relaxed in r²SCAN+rVV10. Its band edges are HSE06's, plus the shift that spin–orbit coupling gives the valence edge in r²SCAN. A superlattice of the two, relaxed in r²SCAN, lines them up. An alloy's conduction edge is the centre of its lowest unfolded valley. Its valence edge comes from the centre of its cell's three top levels, split again by the standard three-band formula, with its parents' calculated splitting under this strain and the cell's own strength of spin–orbit coupling.", "check_against_measurements": {"summary": "Against 14 measured junctions between families, the barrier for holes missed by 0.38 eV on average and by up to 0.75. Ten have germanium or its tin alloy as one side, six of them from one laboratory, and all ten steps came out too large in size. Only two join a III–V to a II–VI, and both came out about 0.2 eV too small. The other two, with silicon and copper chloride, came out 0.6 eV too small, and silicon-rich layers were left out of these rules after that was seen. Ten were measured on (001), where the offset depends on the interface's make-up, and all were calculated on (110). Barriers for electrons missed by 0.34 on average, their changes were no better than predicting none, and the gaps weren't scored.", "properties": {"barrier for holes": {"bar": "missed, with values 0.38 eV off on average against a bar of 0.34, though its error in a change is 0.17 where predicting no change has 0.49", "least_change_taken_as_resolved": "0.65 eV"}}, "failed": {"barrier for electrons": "an error in a change of 0.34 eV, against a bar of 0.17 and 0.33 for predicting no change"}}, "limits": "The atoms are at rest and the interfaces abrupt. Each layer is taken as coherent and uniform, whether or not it could be grown so. This method's gaps are mostly too small, by up to about 0.3 eV in cubic III–V compounds, 0.5 in cubic II–VI ones and 0.9 in ZnO, so it can close a narrow gap that is really open. Real interfaces between families mix and dope each other, which is left out. Against the centre of the top levels in cells of 256 atoms, in r²SCAN without spin–orbit coupling, an alloy's valence edge was mostly within 0.04 eV, but up to 0.12 too low in alloys of very unlike anions, whose highest, partly localised level lay up to 0.18 above it. The small cell also mixes the valleys, so the conduction edge can lie 0.3 eV above the cell's lowest level, and is then uncertain by about 0.1.", "definition": "A barrier is the step in energy that a carrier meets in passing from the first layer into the second, as the mean of the superlattice's two interfaces. For electrons it is the second layer's conduction edge less the first's, and for holes the first layer's valence edge less the second's.", "barriers_eV": {"HSE06": {"electrons": 0.954, "holes": 0.705}, "HSE06 with spin–orbit coupling": {"electrons": 0.954, "holes": 0.62}}, "alignment_as_calculated": "of type I, with both carriers in the first layer, though its smaller barrier is near enough to zero for the method's error to change the type", "first_layer": {"material": "InAs0.125P0.875", "cell": "one special quasirandom structure of 32 atoms", "unstrained_a_by_Vegards_law_A": 5.91, "mean_strain_in_plane_percent": -0.42, "strain_along_growth_axis_percent": 0.28, "mean_tensile_stress_in_plane_GPa": -0.6, "mean_bond_lengths_A": {"In–As": 2.606, "In–P": 2.547}, "band_gap_eV": {"HSE06": 1.281, "HSE06 with spin–orbit coupling": 1.244}, "HSE06_valleys_above_conduction_edge_eV": {"Γ": [0.0], "L": [0.87, 0.87, 0.8, 0.8], "X": [1.03, 1.02, 1.0], "Δ": [1.1, 1.09, 1.07]}, "splitting_of_top_two_valence_bands_from_its_parents_under_this_strain_eV": 0.028, "small_cells_own_highest_level_above_the_valence_edge_eV": -0.002, "structure_before_relaxing": {"cell_A": [[8.323, 0.0, 0.0], [0.0, 11.77, 0.0], [0.0, 0.0, 8.379]], "symbols": ["In", "As", "In", "P", "In", "P", "In", "As", "In", "P", "In", "P", "In", "P", "In", "P", "In", "P", "In", "P", "In", "P", "In", "P", "In", "P", "In", "P", "In", "P", "In", "P"], "positions_A": [[0.0, 0.0, 1.047], [0.0, 1.471, 3.142], [2.081, 2.942, 3.142], [2.081, 4.414, 1.047], [0.0, 0.0, 5.237], [0.0, 1.471, 7.332], [2.081, 2.942, 7.332], [2.081, 4.414, 5.237], [0.0, 5.885, 1.047], [0.0, 7.356, 3.142], [2.081, 8.828, 3.142], [2.081, 10.299, 1.047], [0.0, 5.885, 5.237], [0.0, 7.356, 7.332], [2.081, 8.828, 7.332], [2.081, 10.299, 5.237], [4.161, 0.0, 1.047], [4.161, 1.471, 3.142], [6.242, 2.942, 3.142], [6.242, 4.414, 1.047], [4.161, 0.0, 5.237], [4.161, 1.471, 7.332], [6.242, 2.942, 7.332], [6.242, 4.414, 5.237], [4.161, 5.885, 1.047], [4.161, 7.356, 3.142], [6.242, 8.828, 3.142], [6.242, 10.299, 1.047], [4.161, 5.885, 5.237], [4.161, 7.356, 7.332], [6.242, 8.828, 7.332], [6.242, 10.299, 5.237]]}, "structure_after_relaxing": {"cell_A": [[8.323, 0.0, 0.0], [0.0, 11.77, 0.0], [0.0, 0.0, 8.382]], "symbols": ["In", "As", "In", "P", "In", "P", "In", "As", "In", "P", "In", "P", "In", "P", "In", "P", "In", "P", "In", "P", "In", "P", "In", "P", "In", "P", "In", "P", "In", "P", "In", "P"], "positions_A": [[-0.005, -0.045, 1.006], [-0.009, 1.456, 3.138], [2.123, 2.946, 3.101], [2.087, 4.427, 1.038], [0.001, -0.035, 5.281], [-0.009, 1.459, 7.341], [2.083, 2.908, 7.376], [2.086, 4.422, 5.247], [-0.002, 5.89, 1.048], [-0.006, 7.366, 3.134], [2.08, 8.831, 3.143], [2.09, 10.282, 1.041], [-0.042, 5.927, 5.238], [-0.006, 7.365, 7.343], [2.086, 8.821, 7.334], [2.09, 10.283, 5.245], [4.167, -0.008, 1.046], [4.171, 1.452, 3.137], [6.201, 2.983, 3.141], [6.236, 4.423, 1.039], [4.161, 0.002, 5.241], [4.17, 1.456, 7.34], [6.239, 2.946, 7.336], [6.235, 4.42, 5.248], [4.164, 5.899, 1.042], [4.168, 7.366, 3.134], [6.242, 8.84, 3.137], [6.233, 10.283, 1.041], [4.202, 5.936, 5.244], [4.167, 7.365, 7.343], [6.236, 8.831, 7.34], [6.233, 10.284, 5.245]]}}, "second_layer": {"material": "MgS0.625Te0.375", "cell": "one special quasirandom structure of 32 atoms", "unstrained_a_by_Vegards_law_A": 5.949, "mean_strain_in_plane_percent": -1.08, "strain_along_growth_axis_percent": 0.71, "mean_tensile_stress_in_plane_GPa": -0.7, "mean_bond_lengths_A": {"Mg–S": 2.472, "Mg–Te": 2.738}, "band_gap_eV": {"HSE06": 2.94, "HSE06 with spin–orbit coupling": 2.818}, "HSE06_valleys_above_conduction_edge_eV": {"Γ": [0.0], "X": [0.36, 0.36, 0.33], "Δ": [0.54, 0.54, 0.51], "L": [1.41, 1.4, 1.33, 1.33]}, "splitting_of_top_two_valence_bands_from_its_parents_under_this_strain_eV": 0.078, "small_cells_own_highest_level_above_the_valence_edge_eV": 0.071, "structure_before_relaxing": {"cell_A": [[8.323, 0.0, 0.0], [0.0, 11.77, 0.0], [0.0, 0.0, 8.468]], "symbols": ["Mg", "S", "Mg", "S", "Mg", "S", "Mg", "S", "Mg", "S", "Mg", "S", "Mg", "S", "Mg", "Te", "Mg", "S", "Mg", "S", "Mg", "S", "Mg", "Te", "Mg", "Te", "Mg", "Te", "Mg", "Te", "Mg", "Te"], "positions_A": [[0.0, 0.0, 1.058], [0.0, 1.471, 3.175], [2.081, 2.942, 3.175], [2.081, 4.414, 1.058], [0.0, 0.0, 5.292], [0.0, 1.471, 7.409], [2.081, 2.942, 7.409], [2.081, 4.414, 5.292], [0.0, 5.885, 1.058], [0.0, 7.356, 3.175], [2.081, 8.828, 3.175], [2.081, 10.299, 1.058], [0.0, 5.885, 5.292], [0.0, 7.356, 7.409], [2.081, 8.828, 7.409], [2.081, 10.299, 5.292], [4.161, 0.0, 1.058], [4.161, 1.471, 3.175], [6.242, 2.942, 3.175], [6.242, 4.414, 1.058], [4.161, 0.0, 5.292], [4.161, 1.471, 7.409], [6.242, 2.942, 7.409], [6.242, 4.414, 5.292], [4.161, 5.885, 1.058], [4.161, 7.356, 3.175], [6.242, 8.828, 3.175], [6.242, 10.299, 1.058], [4.161, 5.885, 5.292], [4.161, 7.356, 7.409], [6.242, 8.828, 7.409], [6.242, 10.299, 5.292]]}, "structure_after_relaxing": {"cell_A": [[8.323, 0.0, 0.0], [0.0, 11.77, 0.0], [0.0, 0.0, 8.473]], "symbols": ["Mg", "S", "Mg", "S", "Mg", "S", "Mg", "S", "Mg", "S", "Mg", "S", "Mg", "S", "Mg", "Te", "Mg", "S", "Mg", "S", "Mg", "S", "Mg", "Te", "Mg", "Te", "Mg", "Te", "Mg", "Te", "Mg", "Te"], "positions_A": [[0.174, 0.194, 1.072], [0.089, 1.561, 3.112], [2.078, 2.999, 3.159], [2.004, 4.31, 1.063], [0.005, 0.421, 5.308], [0.058, 1.56, 7.498], [2.031, 3.007, 7.44], [1.99, 4.268, 5.295], [0.005, 5.799, 1.059], [0.072, 7.232, 3.119], [1.905, 8.885, 2.997], [2.031, 10.391, 1.06], [0.191, 5.974, 5.285], [0.072, 7.226, 7.463], [1.897, 8.89, 7.597], [2.06, 10.401, 5.296], [3.952, 0.154, 1.051], [4.114, 1.588, 3.097], [6.29, 2.785, 2.968], [6.323, 4.298, 1.05], [4.152, 0.408, 5.305], [4.081, 1.602, 7.494], [6.254, 2.787, 7.605], [6.334, 4.262, 5.287], [4.165, 5.472, 1.048], [4.103, 7.247, 3.112], [6.425, 8.681, 3.192], [6.259, 10.401, 1.066], [3.981, 5.639, 5.285], [4.095, 7.249, 7.459], [6.423, 8.672, 7.422], [6.26, 10.418, 5.308]]}}, "superlattice_before_relaxing": {"cell_A": [[8.323, 0.0, 0.0], [0.0, 11.77, 0.0], [0.0, 0.0, 33.71]], "symbols": ["In", "As", "In", "P", "In", "P", "In", "As", "In", "P", "In", "P", "In", "P", "In", "P", "In", "P", "In", "P", "In", "P", "In", "P", "In", "P", "In", "P", "In", "P", "In", "P", "In", "As", "In", "P", "In", "P", "In", "As", "In", "P", "In", "P", "In", "P", "In", "P", "In", "P", "In", "P", "In", "P", "In", "P", "In", "P", "In", "P", "In", "P", "In", "P", "Mg", "S", "Mg", "S", "Mg", "S", "Mg", "S", "Mg", "S", "Mg", "S", "Mg", "S", "Mg", "Te", "Mg", "S", "Mg", "S", "Mg", "S", "Mg", "Te", "Mg", "Te", "Mg", "Te", "Mg", "Te", "Mg", "Te", "Mg", "S", "Mg", "S", "Mg", "S", "Mg", "S", "Mg", "S", "Mg", "S", "Mg", "S", "Mg", "Te", "Mg", "S", "Mg", "S", "Mg", "S", "Mg", "Te", "Mg", "Te", "Mg", "Te", "Mg", "Te", "Mg", "Te"], "positions_A": [[8.318, 11.725, 1.006], [8.314, 1.456, 3.138], [2.123, 2.946, 3.101], [2.087, 4.427, 1.038], [0.001, 11.735, 5.281], [8.313, 1.459, 7.341], [2.083, 2.908, 7.376], [2.086, 4.422, 5.247], [8.32, 5.89, 1.048], [8.316, 7.366, 3.134], [2.08, 8.831, 3.143], [2.09, 10.282, 1.041], [8.281, 5.927, 5.238], [8.316, 7.365, 7.343], [2.086, 8.821, 7.334], [2.09, 10.283, 5.245], [4.167, 11.762, 1.046], [4.171, 1.452, 3.137], [6.201, 2.983, 3.141], [6.236, 4.423, 1.039], [4.161, 0.002, 5.241], [4.17, 1.456, 7.34], [6.239, 2.946, 7.336], [6.235, 4.42, 5.248], [4.164, 5.899, 1.042], [4.168, 7.366, 3.134], [6.242, 8.84, 3.137], [6.233, 10.283, 1.041], [4.202, 5.936, 5.244], [4.167, 7.365, 7.343], [6.236, 8.831, 7.34], [6.233, 10.284, 5.245], [8.318, 11.725, 9.388], [8.314, 1.456, 11.519], [2.123, 2.946, 11.482], [2.087, 4.427, 9.42], [0.001, 11.735, 13.663], [8.313, 1.459, 15.722], [2.083, 2.908, 15.757], [2.086, 4.422, 13.629], [8.32, 5.89, 9.43], [8.316, 7.366, 11.516], [2.08, 8.831, 11.525], [2.09, 10.282, 9.423], [8.281, 5.927, 13.62], [8.316, 7.365, 15.724], [2.086, 8.821, 15.715], [2.09, 10.283, 13.626], [4.167, 11.762, 9.427], [4.171, 1.452, 11.519], [6.201, 2.983, 11.523], [6.236, 4.423, 9.421], [4.161, 0.002, 13.623], [4.17, 1.456, 15.722], [6.239, 2.946, 15.718], [6.235, 4.42, 13.629], [4.164, 5.899, 9.424], [4.168, 7.366, 11.516], [6.242, 8.84, 11.519], [6.233, 10.283, 9.423], [4.202, 5.936, 13.625], [4.167, 7.365, 15.724], [6.236, 8.831, 15.721], [6.233, 10.284, 13.627], [0.174, 0.194, 17.835], [0.089, 1.561, 19.876], [2.078, 2.999, 19.923], [2.004, 4.31, 17.827], [0.005, 0.421, 22.071], [0.058, 1.56, 24.261], [2.031, 3.007, 24.203], [1.99, 4.268, 22.058], [0.005, 5.799, 17.822], [0.072, 7.232, 19.883], [1.905, 8.885, 19.761], [2.031, 10.391, 17.824], [0.191, 5.974, 22.048], [0.072, 7.226, 24.226], [1.897, 8.89, 24.36], [2.06, 10.401, 22.059], [3.952, 0.154, 17.815], [4.114, 1.588, 19.861], [6.29, 2.785, 19.731], [6.323, 4.298, 17.814], [4.152, 0.408, 22.069], [4.081, 1.602, 24.257], [6.254, 2.787, 24.368], [6.334, 4.262, 22.05], [4.165, 5.472, 17.811], [4.103, 7.247, 19.876], [6.425, 8.681, 19.955], [6.259, 10.401, 17.829], [3.981, 5.639, 22.048], [4.095, 7.249, 24.222], [6.423, 8.672, 24.185], [6.26, 10.418, 22.071], [0.174, 0.194, 26.309], [0.089, 1.561, 28.349], [2.078, 2.999, 28.396], [2.004, 4.31, 26.3], [0.005, 0.421, 30.544], [0.058, 1.56, 32.734], [2.031, 3.007, 32.676], [1.99, 4.268, 30.531], [0.005, 5.799, 26.295], [0.072, 7.232, 28.356], [1.905, 8.885, 28.234], [2.031, 10.391, 26.297], [0.191, 5.974, 30.521], [0.072, 7.226, 32.699], [1.897, 8.89, 32.833], [2.06, 10.401, 30.532], [3.952, 0.154, 26.288], [4.114, 1.588, 28.334], [6.29, 2.785, 28.204], [6.323, 4.298, 26.287], [4.152, 0.408, 30.542], [4.081, 1.602, 32.73], [6.254, 2.787, 32.841], [6.334, 4.262, 30.523], [4.165, 5.472, 26.284], [4.103, 7.247, 28.349], [6.425, 8.681, 28.428], [6.259, 10.401, 26.302], [3.981, 5.639, 30.521], [4.095, 7.249, 32.696], [6.423, 8.672, 32.658], [6.26, 10.418, 30.544]]}, "superlattice_after_relaxing": {"cell_A": [[8.323, 0.0, 0.0], [0.0, 11.77, 0.0], [0.0, 0.0, 33.71]], "symbols": ["In", "As", "In", "P", "In", "P", "In", "As", "In", "P", "In", "P", "In", "P", "In", "P", "In", "P", "In", "P", "In", "P", "In", "P", "In", "P", "In", "P", "In", "P", "In", "P", "In", "As", "In", "P", "In", "P", "In", "As", "In", "P", "In", "P", "In", "P", "In", "P", "In", "P", "In", "P", "In", "P", "In", "P", "In", "P", "In", "P", "In", "P", "In", "P", "Mg", "S", "Mg", "S", "Mg", "S", "Mg", "S", "Mg", "S", "Mg", "S", "Mg", "S", "Mg", "Te", "Mg", "S", "Mg", "S", "Mg", "S", "Mg", "Te", "Mg", "Te", "Mg", "Te", "Mg", "Te", "Mg", "Te", "Mg", "S", "Mg", "S", "Mg", "S", "Mg", "S", "Mg", "S", "Mg", "S", "Mg", "S", "Mg", "Te", "Mg", "S", "Mg", "S", "Mg", "S", "Mg", "Te", "Mg", "Te", "Mg", "Te", "Mg", "Te", "Mg", "Te"], "positions_A": [[8.326, 11.74, 1.086], [8.308, 1.514, 3.171], [2.118, 2.991, 3.07], [2.084, 4.399, 0.967], [0.002, 11.778, 5.304], [8.316, 1.516, 7.357], [2.081, 2.972, 7.372], [2.09, 4.472, 5.228], [8.333, 5.832, 1.122], [8.313, 7.437, 3.109], [2.079, 8.909, 3.146], [2.071, 10.31, 1.018], [8.286, 5.987, 5.227], [8.319, 7.41, 7.351], [2.085, 8.876, 7.363], [2.093, 10.331, 5.269], [4.157, 11.735, 1.056], [4.177, 1.5, 3.107], [6.206, 3.049, 3.186], [6.245, 4.402, 1.053], [4.16, 0.061, 5.233], [4.168, 1.512, 7.345], [6.24, 3.001, 7.364], [6.233, 4.485, 5.286], [4.159, 5.803, 1.256], [4.172, 7.444, 3.187], [6.244, 8.938, 3.118], [6.252, 10.312, 0.98], [4.197, 6.003, 5.285], [4.164, 7.419, 7.381], [6.237, 8.879, 7.347], [6.231, 10.335, 5.256], [8.318, 11.791, 9.413], [8.31, 1.485, 11.57], [2.119, 2.978, 11.501], [2.083, 4.466, 9.437], [-0.0, 11.779, 13.739], [8.326, 1.475, 15.811], [2.069, 2.899, 15.668], [2.091, 4.496, 13.622], [8.321, 5.942, 9.453], [8.313, 7.419, 11.545], [2.076, 8.89, 11.549], [2.087, 10.343, 9.449], [8.285, 5.995, 13.672], [8.326, 7.319, 15.847], [2.081, 8.766, 15.668], [2.092, 10.33, 13.669], [4.166, 11.823, 9.445], [4.173, 1.488, 11.562], [6.204, 3.027, 11.554], [6.238, 4.468, 9.453], [4.158, 0.066, 13.705], [4.152, 1.476, 15.838], [6.247, 2.896, 15.631], [6.23, 4.488, 13.646], [4.161, 5.94, 9.446], [4.169, 7.433, 11.511], [6.245, 8.91, 11.51], [6.236, 10.347, 9.418], [4.198, 6.022, 13.621], [4.158, 7.321, 15.779], [6.242, 8.735, 15.602], [6.228, 10.33, 13.63], [0.186, 0.112, 17.896], [0.065, 1.559, 19.872], [2.063, 2.986, 19.914], [2.042, 4.34, 17.837], [0.009, 0.403, 22.05], [0.063, 1.526, 24.24], [2.051, 2.954, 24.197], [1.997, 4.218, 22.066], [0.002, 5.783, 17.873], [0.079, 7.165, 19.96], [1.895, 8.812, 19.737], [2.057, 10.303, 17.797], [0.206, 5.911, 22.1], [0.071, 7.197, 24.236], [1.905, 8.849, 24.319], [2.044, 10.36, 22.016], [3.965, 0.087, 17.943], [4.091, 1.571, 19.917], [6.248, 2.77, 19.676], [6.274, 4.338, 17.774], [4.137, 0.353, 22.079], [4.096, 1.553, 24.255], [6.264, 2.757, 24.343], [6.339, 4.22, 22.02], [4.156, 5.614, 17.621], [4.092, 7.188, 19.845], [6.424, 8.576, 20.004], [6.255, 10.334, 17.912], [3.985, 5.584, 22.027], [4.104, 7.211, 24.195], [6.428, 8.647, 24.166], [6.265, 10.392, 22.055], [0.174, 0.146, 26.27], [0.064, 1.535, 28.292], [2.051, 2.96, 28.348], [2.011, 4.281, 26.271], [-0.003, 0.407, 30.481], [0.031, 1.508, 32.7], [2.067, 2.921, 32.642], [1.991, 4.195, 30.498], [0.01, 5.752, 26.28], [0.073, 7.18, 28.337], [1.902, 8.832, 28.174], [2.038, 10.35, 26.251], [0.196, 5.905, 30.488], [0.038, 7.244, 32.605], [1.892, 8.847, 32.724], [2.038, 10.378, 30.44], [3.971, 0.1, 26.274], [4.094, 1.558, 28.29], [6.262, 2.752, 28.169], [6.318, 4.267, 26.259], [4.151, 0.335, 30.457], [4.125, 1.508, 32.654], [6.243, 2.779, 32.851], [6.345, 4.197, 30.498], [4.168, 5.447, 26.274], [4.1, 7.191, 28.371], [6.427, 8.627, 28.438], [6.267, 10.343, 26.306], [3.991, 5.545, 30.534], [4.146, 7.309, 32.613], [6.449, 8.781, 32.734], [6.273, 10.393, 30.53]]}, "run_times": ["r²SCAN+rVV10 relaxation of a strained layer in VASP, 2 runs (32 atoms): 1,317 to 5,621 s each on 16 vCPUs (Intel Xeon).", "r²SCAN and HSE06 levels of a strained layer in VASP, 2 runs (32 atoms): 1,339 to 2,314 s each on 16 vCPUs (AMD EPYC, Intel Xeon).", "r²SCAN levels of a strained layer, without and with spin–orbit coupling, in VASP, 2 runs (32 atoms): 605 to 808 s each on 16 vCPUs (AMD EPYC).", "r²SCAN relaxation of the superlattice in VASP (128 atoms): 2,457 s on 60 vCPUs (AMD EPYC)."]}